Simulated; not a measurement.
{"formula": "Ba2Sc2Sn2O", "space_group": "I4/mmm", "property": "electric field gradients and quadrupole couplings", "method": {"name": "r²SCAN", "program": "dft", "known_error": "In our tests on 74 crystals, 83 quadrupole couplings of various elements lay typically 10% from the measured ones, and within 25% four times in five, though small ones can be far off."}, "notes": ["The gradients are for atoms at rest. Vzz is the tensor's principal value of largest size. A coupling is the size of eQVzz/h, for the isotope's tabulated quadrupole moment Q (Stone, IAEA, INDC(NDS)-0833, 2021).", "Spin–orbit coupling is left out, which can move the gradients at and beside Sn. In our tests it moved some heavy elements' by next to nothing, and Bi's in Bi₂Se₃ by over half."], "caution": "Some of these results are doubtful; see the notes after them.", "values": {"sites": {"Ba": {"Vzz_1e21_V_per_m2": 4.82, "asymmetry": 0.0, "isotope": "137Ba", "quadrupole_coupling_size_MHz": 27.5, "highest_NQR_line_MHz": 13.8}, "Sc": {"Vzz_1e21_V_per_m2": 0.48, "asymmetry": 0.84, "Vzz_axis": "along c", "isotope": "45Sc", "quadrupole_coupling_size_MHz": 2.53, "highest_NQR_line_MHz": 0.502}, "Sn": {"Vzz_1e21_V_per_m2": 1.17, "asymmetry": 0.0}, "O": {"Vzz_1e21_V_per_m2": -1.57, "asymmetry": 0.0, "isotope": "17O", "quadrupole_coupling_size_MHz": 0.97, "highest_NQR_line_MHz": 0.291}}}, "structure": {"cell": {"a": 4.629, "c": 18.158}, "sites": [["Ba", "4e", 0, 0, 0.1677], ["Sc", "4c", 0, 0.5, 0], ["Sn", "4e", 0, 0, 0.3885], ["O", "2a", 0, 0, 0]], "relaxed_in": "r²SCAN", "starting_structure": "a calculated one from the Alexandria database"}, "ground_state": {"method": "r²SCAN", "program": "dft", "energy_above_hull_meV_per_atom": 18, "magnetic_order": "none"}, "notes_on_the_results": {"notes": ["At Ba, Sn and O, a coarser mesh of k-points may change the gradient by up to a quarter, or by 0.04 × 10²¹ V/m² where it is small.", "Where the asymmetry is near 1, Vzz's sign and axis say little.", "The remaining notes are on the crystal's structure and ground state.", "The ground state's bands, in r²SCAN, touch or overlap only slightly, and that functional can close a real gap."]}, "run_times": {"this_property": ["r²SCAN single point with electric field gradients (7 atoms, 1,944 k-points): 10 s on 16 vCPUs (AMD EPYC).", "r²SCAN single point with electric field gradients (7 atoms, 1,125 k-points): 21 s on 4 vCPUs (AMD EPYC).", "Together these used 4.1 vCPU-minutes."]}}